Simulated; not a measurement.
{"formula": "Sb2(SO4)3", "space_group": "P2_1/c", "property": "point defect", "of": {"defect": "interstitial O"}, "method": {"name": "r²SCAN supercell at one k-point, searched from several starting structures in PBEsol, corrected for its size, and set against HSE06's band edges", "program": "VASP 6.6.1, with our DFT code for the band edges and the permittivity, and pydefect 0.10.1 for the correction", "known_error": "This sort of defect wasn't checked systematically, but donors' levels deeper than 0.1 eV were 0.4 eV from measured ones on average, and anion vacancies' 0.6 eV, and localised holes were up to 0.8 eV too deep; formation energies were 0.5 eV off for Schottky and Frenkel pairs, nearly all in halides, and a like calculation of neutral oxygen vacancies was 0.8 eV off."}, "notes": ["Charges from +2 to −2 were calculated, in a supercell of 136 atoms whose images lie 9.6 Å apart. There, at one mean-value k-point, away from Γ, VASP relaxed 16 defect structures with PBEsol, and then, with r²SCAN, the best at each charge that the defect held. A relaxation stops, often at its first step in the second functional, once it is predicted to gain under 4 meV more in the first or 8 meV in the second, and that gain is counted. One that runs out of steps may have up to 50 meV left. The size correction (after Kumagai and Oba) uses a static permittivity of 17 to 26 by axis.", "Only its likeliest places were calculated, so a lower one may have been missed. Only the nearest neighbours are listed, so longer bonds may be left out. HSE06 often makes so wide a gap too narrow, by a few tenths of an eV or, in the widest, by over 2 eV, so levels may lie further from one edge or both than is given, and one just inside the true gap may be missed. The edges' error also passes into the formation energies of charged states, and of those with a shallow or localised carrier.", "The remaining notes are on the crystal's structure and ground state.", "The gap in r²SCAN is typically 20 to 30% too narrow, by our tests.", "With spin–orbit coupling a gap in r²SCAN is usually too narrow, so it needn't be nearer the real one than the gap without."], "caution": "Some of these results are doubtful; see the notes after them.", "structure": {"cell": {"a": 13.169, "b": 4.822, "c": 17.804, "beta": 126.43}, "sites": [["Sb", "4e", 0.1223, 0.1969, 0.4429], ["Sb", "4e", 0.3487, 0.0552, 0.7793], ["S", "4e", 0.1625, 0.6297, 0.6091], ["S", "4e", 0.1779, 0.6759, 0.3306], ["S", "4e", 0.4419, 0.0574, 0.6123], ["O", "4e", 0.0524, 0.5058, 0.5981], ["O", "4e", 0.0948, 0.5537, 0.2387], ["O", "4e", 0.1551, 0.5606, 0.3989], ["O", "4e", 0.1361, 0.5912, 0.0705], ["O", "4e", 0.1702, 0.5248, 0.8338], ["O", "4e", 0.2072, 0.057, 0.0666], ["O", "4e", 0.2712, 0.641, 0.7112], ["O", "4e", 0.3128, 0.5882, 0.3714], ["O", "4e", 0.3184, 0.0663, 0.5193], ["O", "4e", 0.4339, 0.5474, 0.1851], ["O", "4e", 0.4701, 0.1115, 0.3938], ["O", "4e", 0.4849, 0.1422, 0.1313]], "relaxed_in": "r²SCAN", "starting_structure": "a calculated one from the Open Quantum Materials Database"}, "values": {"host_band_gap_eV": 5.58, "stable_charges": [2, -1, -2], "transition_levels": [{"charges": "+2/-1", "above_valence_band_eV": null, "below_conduction_band_eV": null}, {"charges": "-1/-2", "above_valence_band_eV": 1.89, "below_conduction_band_eV": 3.69, "kind": "hole localised at the defect"}], "formation_energy_with_fermi_level_at_valence_band_top_eV": {"+2": 0.24, "+1": 1.89, "0": 3.18, "-1": 4.36, "-2": 6.25}, "formation_energy_with_fermi_level_in_mid_gap_eV": 0.67, "growth_for_these_energies": {"favours_the_defect": "most", "chemical_potentials_from_elements_at_0_K_eV": {"O": -1.1}, "in_equilibrium_with": ["O₂ gas at 1000 K and 1 bar"]}, "opposite_growth": {"chemical_potentials_from_elements_at_0_K_eV": {"O": -1.73}, "in_equilibrium_with": ["elemental S", "solid Sb₂O(SO₄)₂ from the Materials Project"], "adds_to_formation_energy_eV": 0.63}, "unpaired_electrons": {"+2": 0, "-1": 1, "-2": 0}, "capture_of_a_carrier": {"charge_before": -1, "captures": "electron", "zero_phonon_line_eV": 3.69, "relaxation_energy_eV": 1.9, "mean_phonon_energy_meV": 61, "huang_rhys_factor": 31.3, "classical_barrier_to_nonradiative_capture_eV": 0.42, "emission_peak_if_radiative_eV": 1.79, "emission_width_at_300_K_eV": 0.88}}, "ground_state": {"method": "r²SCAN", "program": "our DFT code", "energy_above_hull_meV_per_atom": 0, "magnetic_order": "none"}, "notes_on_the_results": {"notes": ["Aligned by the mean electrostatic potential, HSE06's valence-band top lies 0.58 eV below r²SCAN's, and its conduction-band bottom 0.33 eV above r²SCAN's, whose gap is 4.67 eV with the supercell's settings. These values leave out spin–orbit coupling, which narrows the ground state's gap by 0.11 eV. Unless it is said below, a deep level stays put while those edges move, so its depth changes by that edge's shift.", "The level (+2/−1) isn't settled, since if the localised hole comes out too deep, it comes out too near the valence band. The crossing (+2/−2) doesn't depend on that, and lies 1.50 eV above the valence-band top. At the level (−1/−2) the hole is localised on a single O (one with 2 Sb neighbours). Its energy is taken from the orbital that it empties, in the distorted cell with that orbital filled, since r²SCAN would spread it out, and moves with the valence-band top from r²SCAN to HSE06.", "At a charge of −2, it has 2 Sb at 1.96 Å, and 2 O atoms have moved 0.9 to 1.2 Å away from it. At a charge of +2, it has 1 O at 1.45 Å. At a charge of −1 the defect has the localised hole. 71% of its orbital is on one O, with 19% on another O nearby. The first O's 2 bonds to Sb, of 1.96 Å, lengthen by between 0.12 and 0.19 Å.", "At a charge of 0 it or the atoms near it can rearrange, but the best such structure that was found misses being stable by 0.19 eV where it comes nearest: it has 1 O at 1.44 Å.", "From its element at 0 K, whatever else that would form, it costs 1.10 eV less.", "At a charge of −1 the defect can capture an electron from the conduction-band bottom, which frees 3.69 eV. The atoms then move, by 4.8 amu^½ Å in mass-weighted distance, and give 1.90 eV to phonons, so the emission peaks at 1.79 eV. Of that relaxation, 0.39 eV is the correction for the cell's size, mostly for the ions' polarisation beyond it. The motion and its forces are only those within the cell. By the forces that set off that motion, the phonons' mean energy is 61 meV, and so the Huang–Rhys factor is 31. That makes the band 0.80 eV wide at half its height in the cold, and 0.88 eV at 300 K. The two states' parabolas cross 0.42 eV up, which is the classical barrier to capture without light. Any error in HSE06's gap passes into these energies. Stiff modes rule the phonons' mean energy, so the Huang–Rhys factor is a lower bound. The electron is taken from its band's edge, though by this method it first traps itself in this crystal, by 1.62 eV, which would lower the zero-phonon line by as much. In our tests in GaN, this method's emission peaks were 0.15 to 0.9 eV too low.", "By this method a hole also traps itself in the perfect crystal, by 1.09 eV, so no more than the rest of its depth binds it to the defect.", "These numbers aren't settled, and are only for information. Counted from the valence-band top, the runs put the level (+2/−1) at 1.37 eV.", "O₂ is taken as no richer than at 1000 K and 1 bar, and all else is at 0 K. With the Fermi level less than 2.46 eV below the conduction-band bottom its energy is below zero, so it would form until it had pushed the Fermi level back.", "The remaining notes are on the crystal's structure and ground state.", "The ground state's band edges weren't searched for again with spin–orbit coupling, so its gap with that may be too wide."]}, "run_times": {"this_property": ["Our DFT code, r²SCAN single point (68 atoms, 12 k-points): 13 s on 16 vCPUs (AMD EPYC).", "Our DFT code, HSE06 single point with band energies (68 atoms, 8 k-points, bands at 1 k-point): 5.2 min on 32 vCPUs (AMD EPYC).", "Our DFT code, r²SCAN single point with band energies (68 atoms, 30 k-points, bands at 4 k-points): 21 s on 16 vCPUs (AMD EPYC).", "Our DFT code, r²SCAN DFPT Γ-point phonons, permittivity and Born charges with their ground state (68 atoms, 12 k-points, further k-points of its own for the field's response): 7.2 min on 16 vCPUs (AMD EPYC).", "pydefect, finite-size charge corrections, 20 runs: 2 to 6 s each on 4 vCPUs, summing to 59 s.", "Its runs, timed or not, include those on the perfect crystal, and any on an element, but not those behind its hull of competing phases."]}}